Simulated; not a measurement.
{"formula": "CaNi2O4", "space_group": "Pbcm", "property": "a calculation that gave no result", "of": {"calculation": "magnetocrystalline anisotropy", "settings": {"functional": "r2SCAN", "self-consistent": false}}, "method": {"name": "magnetocrystalline anisotropy, for the crystal as relaxed in r²SCAN+U (U = 2.4 eV on Ni)", "program": "dft"}, "notes": ["The remaining notes are on the crystal's structure and ground state.", "In our tests on oxides, the gap in r²SCAN with a U missed measured ones by 0.5 eV on average, and was about as often too wide as too narrow.", "r²SCAN+U can choose the wrong magnetic order, or give one to a crystal that really has none."], "caution": "The crystal's structure or ground state is in some doubt; see the notes after the results.", "structure": {"cell": {"a": 3.079, "b": 9.678, "c": 9.485}, "sites": [["Ca", "4d", 0.2094, 0.1465, 0.25], ["Ni", "8e", 0.269, 0.6091, 0.5691], ["O", "4c", 0.1241, 0.25, 0], ["O", "4d", 0.2899, 0.8139, 0.25], ["O", "8e", 0.2793, 0.5205, 0.1063]], "relaxed_in": "r²SCAN+U (U = 2.4 eV on Ni)", "starting_structure": "a calculated one from the Materials Project"}, "ground_state": {"method": "r²SCAN+U", "program": "dft", "energy_above_hull_meV_per_atom": 29, "magnetic_order": "ferromagnetic"}, "notes_on_the_results": {"notes": ["The anisotropy is not settled, since the spins' response to spin–orbit coupling could not be solved in second variation. Self-consistent runs, which don't need that response, weren't made.", "The remaining notes are on the crystal's structure and ground state.", "Another structure of this formula, one from the Materials Project in space group Pnma, lies 19 meV per atom below the crystal."]}, "run_times": {"this_calculation": ["r²SCAN single point with force-theorem magnetic anisotropy, stopped by an error (28 atoms, 48 k-points, spin-polarised): 59 s on 16 vCPUs (AMD EPYC).", "r²SCAN single point (28 atoms, 48 k-points, spin-polarised): 1.7 min on 4 vCPUs (AMD EPYC).", "pymatgen, Ewald sums of magnetic dipoles: 1 s on 4 vCPUs (AMD EPYC).", "Together these used 23 vCPU-minutes."]}}